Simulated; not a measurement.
{"formula": "Gd2O3", "space_group": "Ia-3", "property": "barrier to an ion's migration", "of": {"ion": "Gd", "charge": 3, "mechanism": "vacancy", "path": "the easiest"}, "method": {"name": "HSE06 in a supercell, on paths from nudged elastic bands in the learned potential PET-OMat", "program": "The DFT code, with UPET 0.3.1 and ASE 3.30 for the paths", "known_error": "In our tests on 21 barriers of charged defects in insulators, nearly all of them vacancies, HSE06 missed the measured one by 0.16 eV on average and was too low in 17, where r²SCAN missed by 0.13 eV; none of those had a charge of over 2, for which supercells err more; none of those tests was on a magnet."}, "notes": ["The barrier is the least energy, above the lowest form of one isolated vacancy, at which the hops that were found join into an endless path. The energy to make the vacancy, its binding to other defects, and zero-point motion are left out.", "The potential's own values and the size corrections come from structures that the learned potential PET-OMat relaxed and DFT didn't. The potential was trained on PBE, and has no notion of charge.", "Each energy has its own size correction, for the strain between the defect and its periodic copies, which the potential finds in a cell of 320 atoms. By a sum over point charges, the charge's interaction with its copies makes the barrier too high by about 1.3 eV divided by the static permittivity, which wasn't calculated.", "HSE06 samples the supercell's whole zone with one special k-point.", "For such a defect a potential can be much farther from DFT than for a simple ion in a salt. PET-OMat takes no spins as input, and learned mostly from parallel ones.", "An element's sites are numbered in the order in which the structure lists them.", "The search follows a limited number of forms and hops, and can miss a lower path.", "Fixed settings of the search for hops, unless a run says otherwise: BFGS relaxes the defect's forms to 0.015 eV/Å or for 150 steps, whichever comes first. A band starts with 5 to 9 images between its ends, and has springs of 1 eV/Å² and the improved tangent. FIRE moves it to 0.3 eV/Å or for 25 steps, and then, with its top image climbing and looser limits for the others, to 0.04 eV/Å or for 80 steps. A band that passes a resting place is split there. A top image that hasn't settled is then moved on its own, by BFGS. A hop is given up if its ends relax to other places, if over 0.12 eV/Å is left on its top image, or if an atom jumps over 2.2 Å between images. In a larger cell BFGS relaxes each form and saddle to 0.01 eV/Å or for 110 steps, with a saddle kept from moving along its band. Any band still running 120 minutes into the search is stopped, and so is any relaxation at 180 minutes.", "Fixed settings of DFT's correction of a hop: it takes up to 10 quasi-Newton steps, which start from the potential's force constants and move no atom over 0.2 Å. They end once the next is predicted to change the energy by under 0.02 eV, or 0.06 after the last that is allowed, and that change is added. A saddle whose first forces reach 0.15 eV/Å (rms) is also tested by a step off it, if any step is left. HSE06 takes its own such steps after the semilocal functional's, from that one's geometry and force constants wherever it has settled the cell.", "The remaining notes are on the crystal's structure and ground state.", "The gap in r²SCAN is typically 20 to 30% too narrow, by our tests.", "r²SCAN can choose the wrong magnetic order, or give one to a crystal that really has none."], "caution": "The crystal's structure or ground state is in some doubt; see the notes after the results.", "structure": {"cell": {"a": 10.801}, "sites": [["Gd", "8a", 0, 0, 0], ["Gd", "24d", 0.2813, 0, 0.25], ["O", "48e", 0.0993, 0.1408, 0.6292]], "relaxed_in": "r²SCAN", "starting_structure": "a measured one from the Crystallography Open Database"}, "values": {"barrier_eV": 2.36, "path_crosses_the_crystal": "in all three directions", "hops_calculated_in_DFT": [{"between": "Gd1 and Gd2", "length_Å": 4.07, "saddle_above_the_lowest_form_eV": 2.36}, {"between": "Gd2 and Gd2", "length_Å": 4.08, "saddle_above_the_lowest_form_eV": 2.52}], "neighbours_of_the_moving_ion": {"at_the_limiting_saddle": "3 O at 2.03 to 2.22 Å", "nearest_other_atom_there": "O at 2.89 Å", "nearest_O_there_had_they_not_moved": "1.79 to 2.28 Å", "nearest_O_when_it_is_on_its_lattice_site": "6 at 2.29 to 2.38 Å"}, "size_correction_in_the_barrier_eV": -0.06, "by_the_learned_potential_alone": {"barrier_eV": 2.16, "energies_along_the_limiting_hop_without_size_correction_eV": [0.0, 0.63, 1.73, 2.22, 1.93, 2.07, 1.63, 0.64, 0.18], "limiting_hop_bows_by_Å": 0.7}}, "ground_state": {"method": "r²SCAN", "program": "dft", "energy_above_hull_meV_per_atom": 0, "magnetic_order": "ferrimagnetic", "kind_of_order_is_decided_in_this_method": false}, "notes_on_the_results": {"notes": ["The supercell has 80 atoms and repeats every 10.8 Å, with the crystal's lattice held. The vacancy is made by removing Gd³⁺, against a uniform background charge, so no polaron goes with it. A real vacancy may take a lower charge than that. The lattice is r²SCAN's, and HSE06's own could give another barrier. The potential has no notion of charge, so its own energies may be those of another charge.", "As the potential relaxes it, without DFT, the vacancy is lowest at Gd1. It is 0.21 eV higher at Gd2.", "For the vacancy, DFT's energy is that of a structure which the potential relaxed and DFT didn't, since DFT's forces on it were already small.", "In the potential, and before any correction for the cell's size, the limiting hop has a resting place on the way, 0.29 eV below the saddle.", "For comparison, r²SCAN by the DFT code puts the limiting saddle 2.31 eV above the same form of the vacancy, with the same correction for the cell's size, where HSE06 has 2.36. The semilocal functional's forces were already small for the vacancy and the saddle, which it left as the potential had relaxed them.", "The supercell's net moment is 7.0 μB with the vacancy at rest, and 7.0 at the saddle, where the moving Gd has 6.7. Each was started from one pattern of spins, and other states of the spins or orbitals, which weren't searched, could shift the barrier. Hops that differ only in the spins of their two sites count as one, so another of them may be lower.", "On the vacancy as the potential had relaxed it, HSE06 found forces of 0.06 eV/Å (rms), so small that the gain from relaxing was only estimated. On the saddle as the potential had relaxed it, HSE06 found forces of 0.07 eV/Å (rms), and took 1 step, which moved atoms by up to 0.10 Å.", "In the supercell the potential has 2.22 eV for the saddle that limits its own easiest path, and on the same structures, with no atom moved, a second potential, MACE-MPA-0, has 1.96 eV.", "The remaining notes are on the crystal's structure and ground state.", "The magnetic order is undecided, since the lowest states are too close to rank with confidence. Its opposed Gd moments are equal, as in an antiferromagnet, and it counts as ferrimagnetic only because no symmetry relates their sites."]}, "run_times": {"this_property": ["PBEsol+U single point (40 atoms, 2×2×2 k-mesh, spin-polarised): 48 s on 4 vCPUs (Intel Xeon).", "HSE06 single point, 7 runs (spin-polarised): from 7.9 min (40 atoms, 2×2×2 k-mesh) to 22 min (79 atoms, 1 k-point, charged cell) on 16 vCPUs, summing to 1.8 h.", "r²SCAN single point (40 atoms, 2×2×2 k-mesh, spin-polarised): 55 s on 4 vCPUs (Intel Xeon).", "r²SCAN single point, 3 runs (79 atoms, 1 k-point, spin-polarised, charged cell): 26 to 34 s each on 16 vCPUs, summing to 86 s.", "The learned potential PET-OMat, relaxations and nudged elastic bands for a vacancy's hops (79 atoms, at least 4 paths, minima and saddles relaxed again with 319 atoms): 5.3 min on 16 vCPUs (AMD EPYC).", "The learned potential PET-OMat, finite-difference Hessian to precondition DFT's steps, 3 runs (79 atoms): 37 to 41 s each on 4 vCPUs, summing to 2.0 min.", "Together these used 31 vCPU-hours."]}}